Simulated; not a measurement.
{"formula": "C8H14O5", "space_group": "P2_1", "property": "electric field gradients and quadrupole couplings", "method": {"name": "r²SCAN+rVV10", "program": "dft", "known_error": "In our tests on 74 crystals, 83 quadrupole couplings of various elements lay typically 10% from the measured ones, and within 25% four times in five, though small ones can be far off."}, "notes": ["The gradients are for atoms at rest. Vzz is the tensor's principal value of largest size. A coupling is the size of eQVzz/h, for the isotope's tabulated quadrupole moment Q (Stone, IAEA, INDC(NDS)-0833, 2021). A site's number counts its element's sites in the structure's order.", "Our tests had no ²H. Where water or a CH₃, NH₃ or NH₄ group turns, a measured coupling is an average, and can be far smaller.", "The remaining notes are on the crystal's structure and ground state.", "In a crystal of molecules, the gap in r²SCAN+rVV10 was typically 35 to 45% narrower than by G₀W₀ in our tests."], "caution": "Some of these results are doubtful; see the notes after them.", "values": {"sites": {"C1": {"Vzz_1e21_V_per_m2": 4.51, "asymmetry": 0.08}, "C2": {"Vzz_1e21_V_per_m2": 4.21, "asymmetry": 0.06}, "C3": {"Vzz_1e21_V_per_m2": -3.13, "asymmetry": 0.99}, "C4": {"Vzz_1e21_V_per_m2": 3.52, "asymmetry": 0.38}, "C5": {"Vzz_1e21_V_per_m2": 3.82, "asymmetry": 0.22}, "C6": {"Vzz_1e21_V_per_m2": 3.82, "asymmetry": 0.29}, "C7": {"Vzz_1e21_V_per_m2": 3.17, "asymmetry": 0.4}, "C8": {"Vzz_1e21_V_per_m2": 3.94, "asymmetry": 0.22}, "H1": {"Vzz_1e21_V_per_m2": 2.89, "asymmetry": 0.08, "isotope": "2H", "quadrupole_coupling_size_MHz": 0.2, "highest_NQR_line_MHz": 0.154}, "H2": {"Vzz_1e21_V_per_m2": 2.77, "asymmetry": 0.07, "isotope": "2H", "quadrupole_coupling_size_MHz": 0.192, "highest_NQR_line_MHz": 0.147}, "H3": {"Vzz_1e21_V_per_m2": 2.62, "asymmetry": 0.09, "isotope": "2H", "quadrupole_coupling_size_MHz": 0.181, "highest_NQR_line_MHz": 0.14}, "H4": {"Vzz_1e21_V_per_m2": 2.78, "asymmetry": 0.08, "isotope": "2H", "quadrupole_coupling_size_MHz": 0.192, "highest_NQR_line_MHz": 0.148}, "H5": {"Vzz_1e21_V_per_m2": 2.71, "asymmetry": 0.1, "isotope": "2H", "quadrupole_coupling_size_MHz": 0.187, "highest_NQR_line_MHz": 0.145}, "H6": {"Vzz_1e21_V_per_m2": 2.81, "asymmetry": 0.08, "isotope": "2H", "quadrupole_coupling_size_MHz": 0.194, "highest_NQR_line_MHz": 0.149}, "H7": {"Vzz_1e21_V_per_m2": 2.63, "asymmetry": 0.07, "isotope": "2H", "quadrupole_coupling_size_MHz": 0.182, "highest_NQR_line_MHz": 0.139}, "H8": {"Vzz_1e21_V_per_m2": 3.86, "asymmetry": 0.14, "isotope": "2H", "quadrupole_coupling_size_MHz": 0.267, "highest_NQR_line_MHz": 0.21}, "H9": {"Vzz_1e21_V_per_m2": 2.72, "asymmetry": 0.06, "isotope": "2H", "quadrupole_coupling_size_MHz": 0.188, "highest_NQR_line_MHz": 0.144}, "H10": {"Vzz_1e21_V_per_m2": 2.63, "asymmetry": 0.06, "isotope": "2H", "quadrupole_coupling_size_MHz": 0.182, "highest_NQR_line_MHz": 0.139}, "H11": {"Vzz_1e21_V_per_m2": 2.63, "asymmetry": 0.06, "isotope": "2H", "quadrupole_coupling_size_MHz": 0.182, "highest_NQR_line_MHz": 0.139}, "H12": {"Vzz_1e21_V_per_m2": 2.66, "asymmetry": 0.08, "isotope": "2H", "quadrupole_coupling_size_MHz": 0.184, "highest_NQR_line_MHz": 0.141}, "H13": {"Vzz_1e21_V_per_m2": 2.66, "asymmetry": 0.07, "isotope": "2H", "quadrupole_coupling_size_MHz": 0.184, "highest_NQR_line_MHz": 0.141}, "H14": {"Vzz_1e21_V_per_m2": 2.63, "asymmetry": 0.06, "isotope": "2H", "quadrupole_coupling_size_MHz": 0.182, "highest_NQR_line_MHz": 0.139}, "O1": {"Vzz_1e21_V_per_m2": 17.6, "asymmetry": 0.99, "isotope": "17O", "quadrupole_coupling_size_MHz": 10.9, "highest_NQR_line_MHz": 2.88}, "O2": {"Vzz_1e21_V_per_m2": 17.8, "asymmetry": 0.95, "Vzz_axis": "at 33° to its shortest bond (to C)", "isotope": "17O", "quadrupole_coupling_size_MHz": 11.0, "highest_NQR_line_MHz": 2.94}, "O3": {"Vzz_1e21_V_per_m2": -16.8, "asymmetry": 0.95, "Vzz_axis": "at 90° to the line to its nearest atom, an H", "isotope": "17O", "quadrupole_coupling_size_MHz": 10.4, "highest_NQR_line_MHz": 2.77}, "O4": {"Vzz_1e21_V_per_m2": -18.6, "asymmetry": 0.97, "isotope": "17O", "quadrupole_coupling_size_MHz": 11.5, "highest_NQR_line_MHz": 3.07}, "O5": {"Vzz_1e21_V_per_m2": -18.5, "asymmetry": 0.95, "Vzz_axis": "at 89° to its shortest bond (to C)", "isotope": "17O", "quadrupole_coupling_size_MHz": 11.5, "highest_NQR_line_MHz": 3.06}}}, "structure": {"cell": {"a": 6.166, "b": 6.216, "c": 10.764, "beta": 93.57}, "sites": [["C", "2a", 0.0086, 0, 0.0693], ["C", "2a", 0.0023, 0.5745, 0.6224], ["C", "2a", 0.2204, 0.3781, 0.7723], ["C", "2a", 0.2482, 0.1669, 0.6982], ["C", "2a", 0.4063, 0.0371, 0.7837], ["C", "2a", 0.4364, 0.3953, 0.8485], ["C", "2a", 0.4154, 0.4678, 0.3018], ["C", "2a", 0.4282, 0.6412, 0.4025], ["H", "2a", 0.0014, 0.7308, 0.5776], ["H", "2a", 0.0035, 0.4477, 0.5523], ["H", "2a", 0.0537, 0.1489, 0.1181], ["H", "2a", 0.1436, 0.062, 0.3258], ["H", "2a", 0.1279, 0.5287, 0.9982], ["H", "2a", 0.146, 0.9416, 0.0202], ["H", "2a", 0.0922, 0.0879, 0.6779], ["H", "2a", 0.1746, 0.5817, 0.1973], ["H", "2a", 0.3329, 0.9007, 0.829], ["H", "2a", 0.3265, 0.7791, 0.3725], ["H", "2a", 0.4305, 0.4874, 0.9343], ["H", "2a", 0.3795, 0.5839, 0.4924], ["H", "2a", 0.4583, 0.3112, 0.3424], ["H", "2a", 0.4449, 0.9709, 0.2098], ["O", "2a", 0.0416, 0.3337, 0.8448], ["O", "2a", 0.1937, 0.5666, 0.7032], ["O", "2a", 0.2094, 0.4465, 0.2394], ["O", "2a", 0.3479, 0.2006, 0.5834], ["O", "2a", 0.495, 0.1796, 0.8795]], "relaxed_in": "r²SCAN+rVV10", "starting_structure": "a measured one from the Crystallography Open Database"}, "ground_state": {"method": "r²SCAN+rVV10", "program": "dft", "energy_above_hull_meV_per_atom": 249, "magnetic_order": "none"}, "notes_on_the_results": {"notes": ["By Löwdin's projections, O2's p orbital along the axis of Vzz holds 1.25 electrons, and the two across it 1.75 each on average; O4's p orbital along the axis of Vzz holds 1.89 electrons, and the two across it 1.43 each on average; O5's p orbital along the axis of Vzz holds 1.88 electrons, and the two across it 1.43 each on average. These counts move charge from anions to cations, so they compare only between sites with like neighbours, and to about 0.03 electron. In our tests such counts followed large changes of a gradient, but not always those of about 10%.", "Where the asymmetry is near 1, Vzz's sign and axis say little.", "The remaining notes are on the crystal's structure and ground state.", "Its volume ends 9% smaller than in the measured structure from which it began. The calculation leaves out thermal and zero-point expansion."]}, "run_times": {"this_property": ["r²SCAN+rVV10 single point with electric field gradients (54 atoms, 90 k-points): 15 s on 16 vCPUs (AMD EPYC).", "r²SCAN+rVV10 single point (54 atoms, 90 k-points): 35 s on 16 vCPUs (AMD EPYC).", "Together these used 13 vCPU-minutes."]}}